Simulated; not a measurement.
{"formula": "Ir2GaB", "space_group": "Cmcm", "property": "relaxed structure and formation energy", "method": {"name": "r²SCAN", "program": "our DFT code", "known_error": "On alloys and other crystals with few anions or none in our tests, it missed measured formation enthalpies by 0.05 eV per atom and volumes by 1.5% on average. Its competing phases and elements may have used any of our builds. Put on one zero, their energies agreed within 0.13 meV per atom in nine of ten, but about one magnetic run in fifty ended in another state."}, "notes": ["A learned potential took the relaxation's first steps, and DFT finished it. No distortion of lower symmetry was looked for, except any that an order of spins or orbitals brings, so the crystal may be unstable against one.", "The values with spin–orbit coupling rest on a further run, with no atom moved. All the others leave it out. In our tests on six compounds, our DFT code and VASP differed by 0.01 eV per atom on average in the coupling's effect on the formation energy.", "The hull is built from a list of measured and predicted phases of these elements, in the same method. Most of those were relaxed by a learned potential and then loosely by DFT, which in a few left the potential's cell as it was.", "In our tests the cohesive energies of 22 transition metals missed by 0.4 eV per atom on average, and a compound carries its elements' errors in proportion.", "The states at the Fermi level are averaged over about 0.1 eV.", "Our list of phases has no other structure of this formula, so none was compared."], "caution": "Some of these results are doubtful; see the notes after them.", "structure": {"cell": {"a": 2.862, "b": 12.302, "c": 5.625}, "sites": [["Ir", "8f", 0, 0.1466, 0.0007], ["Ga", "4c", 0, 0.497, 0.25], ["B", "4c", 0, 0.7169, 0.25]], "relaxed_in": "r²SCAN", "before_relaxation": {"source": "a calculated one from the Alexandria database", "space_group": "Cmcm", "cell": {"a": 2.885, "b": 12.45, "c": 5.661}, "sites": [["Ir", "8f", 0, 0.147, 0.0009], ["Ga", "4c", 0, 0.4969, 0.25], ["B", "4c", 0, 0.7173, 0.25]]}}, "values": {"formation_energy_eV_per_atom": -0.326, "energy_above_hull_meV_per_atom": 37, "cohesive_energy_eV_per_atom": 6.15, "band_gap_eV": 0.0, "states_at_fermi_level_per_eV_per_atom": 0.27, "unenhanced_sommerfeld_coefficient_mJ_per_K2_per_mol_of_atoms": 0.63, "density_g_per_cm3": 15.59, "volume_Å3_per_atom": 12.38, "magnetic_order": "none", "formation_energy_with_spin_orbit_eV_per_atom": -0.301, "band_gap_with_spin_orbit_eV": 0.0, "states_at_fermi_level_with_spin_orbit_per_eV_per_atom": 0.29, "dimensions_of_bonding": 3, "is_polar": false, "nearest_neighbours_Å": {"Ir–B": 2.18, "Ir–Ga": 2.68}, "neighbours": {"Ir": "3 B (2 at 2.18 and 1 at 2.19 Å), 4 Ga (2 at 2.68 and 2 at 2.72 Å) and 6 Ir at 2.81 to 2.92 Å", "Ga": "8 Ir (4 at 2.68 and 4 at 2.72 Å), 1 B at 2.71 Å and 4 Ga (2 at 2.81 and 2 at 2.86 Å)", "B": "6 Ir (4 at 2.18 and 2 at 2.19 Å) and 1 Ga at 2.71 Å [BIr₆ trigonal prism]"}, "lowest_mixture_of_other_formulas": [{"formula": "Ir4B3", "space_group": "Fmm2", "share_of_atoms": 0.5, "formation_energy_eV_per_atom": -0.26, "structure_is_from": "our own calculations"}, {"formula": "Ir3Ga5", "space_group": "P-4n2", "share_of_atoms": 0.357, "formation_energy_eV_per_atom": -0.517, "structure_is_from": "the Materials Project"}, {"formula": "Ir9Ga3B4", "space_group": "P-62c", "share_of_atoms": 0.143, "formation_energy_eV_per_atom": -0.336, "structure_is_by_analogy": true}], "energy_above_that_mixture_meV_per_atom": 37}, "notes_on_the_results": {"notes": ["In a separate calculation of its elastic constants at 0 K, a strain lowered the structure's energy, so it came out mechanically unstable. These values are for it undistorted.", "The formation energy is relative to fcc Ir, α-Ga and α-rhombohedral B.", "The relaxed crystal is itself among the listed phases, one from Alexandria.", "No lower state came from starting with parallel spins."]}, "run_times": {"relaxation_and_ground_state": ["The learned potential PET-MAD, first guess at the structure, which DFT may not use (8 atoms): 19 s on 4 vCPUs (AMD EPYC).", "Our DFT code, r²SCAN single point, 5 runs (8 atoms): from 6 s (80 k-points, spin-polarised) to 19 s (960 k-points) on 4 vCPUs, summing to 64 s.", "Our DFT code, r²SCAN relaxation (8 atoms, 360 k-points, 7 steps): 11 s on 4 vCPUs (AMD EPYC 9R45).", "Our DFT code, r²SCAN relaxation (8 atoms, 960 k-points, 5 steps): 13 s on 16 vCPUs (Intel Xeon).", "Our DFT code, r²SCAN single point with band energies (8 atoms, 540 k-points, bands at 382 k-points): 20 s on 4 vCPUs (Intel Xeon 6975P-C).", "Our DFT code, r²SCAN single point with density of states (8 atoms, 225 k-points, 1,800-point k-mesh for the density of states): 18 s on 4 vCPUs (Intel Xeon Platinum 8488C).", "Our DFT code, r²SCAN+SOC single point with density of states (8 atoms, 225 k-points, 1,800-point k-mesh for the density of states): 14 s on 16 vCPUs (AMD EPYC).", "Together these used 16 vCPU-minutes."]}}